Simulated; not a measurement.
{"formula": "Ti2Fe3Sb2", "space_group": "R3m", "property": "magnetic ground state among collinear orders", "method": {"name": "r²SCAN", "program": "dft", "known_error": "On metals of V to Ni other than oxides and halides in our tests, it told rightly whether a magnet has a net moment or is an antiferromagnet in 82 of 96, made strong magnets' net moments 14% too large on average, and gave moments to 13 of 22 that have no magnetic order. Its competing phases and elements may have used any of our builds. Put on one zero, their energies agreed within 0.13 meV per atom in nine of ten, but about one magnetic run in fifty ended in another state."}, "notes": ["The moments are spins alone, and a site's is that within a sphere whose radius is about 0.4 of its atom's shortest bond.", "A label such as Ti1 counts that element's sites, in the structure's order.", "The values with spin–orbit coupling rest on a further run, with no atom moved and the spins started along c. All the others leave it out.", "r²SCAN puts the magnetic metals Cr, Fe and Co too low in energy beside many of their compounds, so one that has been made can seem unstable, most of all where that element is among its competing phases.", "Plain r²SCAN's moments in the antiferromagnetic metals that we tested were about right where the measured ones are large, but 1 to 2 μB too high where those are about 2 μB or less. Plain r²SCAN also gives moments, small or large, to many metals that have no magnetic order."], "caution": "Some of these results are doubtful; see the notes after them.", "values": {"magnetic_order": "antiferromagnetic", "kind_of_order_is_decided_in_this_method": true, "net_moment_μB_per_formula_unit": 0.0, "site_moments_μB": {"Ti1": [0.09, -0.09], "Ti2": [0.06, -0.06], "Fe1": [1.38, -1.38], "Fe2": [1.45, -1.45], "Fe3": [1.53, -1.53]}, "with_spin_orbit": {"sizes_of_spin_moments_μB": {"Fe": {"from": 1.38, "to": 1.53}}}, "without_it_on_the_same_k_points": {"sizes_of_spin_moments_μB": {"Fe": {"from": 1.38, "to": 1.54}}}, "list_of_orders": [{"order": "the ground state's order (spins opposed in 1/3 of the Fe2–Fe3 pairs at 2.95 Å, 1/3 of the Fe1–Fe3 pairs at 2.97 Å and 2/3 of the Fe1–Fe2 pairs at 4.29 Å)", "energy_meV_per_magnetic_atom": -68}, {"order": "spins opposed in 2/3 of the Fe2–Fe3 pairs at 2.95 Å, 1/3 of the Fe1–Fe3 pairs at 2.97 Å and 2/3 of the Fe1–Fe2 pairs at 4.29 Å (0.8 to 1.3 μB on Fe)", "energy_meV_per_magnetic_atom": -55}, {"order": "spins opposed in all of the Fe2–Fe3 pairs at 2.95 Å, all of the Fe1–Fe3 pairs at 2.97 Å and none of the Fe1–Fe2 pairs at 4.29 Å (0.5 to 0.9 μB on Fe)", "energy_meV_per_magnetic_atom": -45}, {"order": "parallel spins on Fe1, Fe2 and Fe3 with Ti1 and Ti2 opposed (1.5 to 2.5 μB on Fe)", "energy_meV_per_magnetic_atom": 0}]}, "structure": {"cell": {"a": 4.235, "c": 20.608}, "sites": [["Ti", "3a", 0, 0, 0], ["Ti", "3a", 0, 0, 0.4946], ["Fe", "3a", 0, 0, 0.1247], ["Fe", "3a", 0, 0, 0.6206], ["Fe", "3a", 0, 0, 0.8735], ["Sb", "3a", 0, 0, 0.2512], ["Sb", "3a", 0, 0, 0.7451]], "relaxed_in": "r²SCAN", "starting_structure": "a calculated one from the Open Quantum Materials Database"}, "ground_state": {"method": "r²SCAN", "program": "dft", "energy_above_hull_meV_per_atom": 101}, "notes_on_the_results": {"notes": ["By their coarse meshes of k-points, the list's energies can be several meV off.", "Spins are opposed in 1/3 of the Fe2–Fe3 pairs at 2.95 Å and in 1/3 of the Fe1–Fe3 pairs at 2.97 Å.", "This is the lowest state found from 32 collinear starts. The list's distances and energies, per Fe, are from rougher runs with fewer k-points, on one structure close to the final one. With the two compared states relaxed and with the full k-points, this state lies 37 meV per Fe below the state whose large Fe spins are parallel. The list leaves out further states, from −30 up.", "In its magnetic order, a distortion strains the crystal by up to 0.5% and shifts atoms by up to 0.02 Å, which is averaged out in the structure that is given.", "The ground state's bands, in r²SCAN, touch or overlap only slightly, and that functional can close a real gap."]}}